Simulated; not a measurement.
{"formula": "CaBi2MnO6", "space_group": "R3", "property": "altermagnetism and spin splitting", "method": {"name": "r²SCAN+U (U = 1.7 eV on Mn)", "program": "dft", "known_error": "Its classing of a given order agreed with a second analysis for all 137 antiferromagnets in our tests, so it is as sure as the calculated order and structure."}, "notes": ["The values leave out spin–orbit coupling.", "The remaining notes are on the crystal's structure and ground state.", "In our tests on oxides, the gap in r²SCAN with a U missed measured ones by 0.5 eV on average, and was about as often too wide as too narrow.", "With spin–orbit coupling a gap in r²SCAN+U is usually too narrow, so it needn't be nearer the real one than the gap without.", "r²SCAN+U can choose the wrong magnetic order, or give one to a crystal that really has none."], "structure": {"cell": {"a": 5.716, "c": 14.227}, "sites": [["Ca", "3a", 0, 0, 0], ["Bi", "3a", 0, 0, 0.2208], ["Bi", "3a", 0, 0, 0.7238], ["Mn", "3a", 0, 0, 0.5131], ["O", "9b", 0.0482, 0.77, 0.5992], ["O", "9b", 0.0914, 0.3421, 0.1113]], "relaxed_in": "r²SCAN+U (U = 1.7 eV on Mn)", "starting_structure": "a calculated one from the Alexandria database"}, "values": {"is_altermagnet": false, "largest_spin_moment_within_a_sphere_μB": 2.63}, "ground_state": {"method": "r²SCAN+U", "program": "dft", "energy_above_hull_meV_per_atom": 68, "magnetic_order": "antiferromagnetic"}, "notes_on_the_results": {"notes": ["In the calculated order, spins are opposed in 2/3 of the Mn–Mn pairs at 5.72 Å and in 2/3 at 5.78 Å. The real crystal's pattern can be another.", "It isn't an altermagnet, since a translation takes one spin's atoms to the other's, which makes the two spins' bands the same at every k-point. None of the orders that were searched is one."]}}